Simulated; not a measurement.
{"what": "Decomposition of Zn(C2H5)(dmap) in the gas", "formula": "ZnC7H17NO", "abbreviations": {"dmap": "1-dimethylamino-2-propoxide, C5H12NO"}, "about": "The first step by which one uncharged molecule falls into two, in the gas, which competes with atomic layer deposition. Routes of several steps, chains of radicals, reactions between molecules and those on surfaces weren't searched, and any of them can be far faster. The molecule is a precursor, a co-reactant or a possible by-product of a cycle that deposits a conductor, and may never have been made. Formulas show which atoms are joined, and no multiple bonds.", "method": {"program": "The DFT code, in Gaussian basis sets, with all electrons and scalar relativity (X2C), but for the values that are marked as in plane waves.", "search": "The learned potential OrbMol-v2 searched each species' shapes, conformers and spins. It also ranked the breaking of every bond outside a ring, and the usual eliminations, in which an atom or group moves through a ring of up to six to another that then leaves. It sought the saddles of up to six with low products. DFT followed the loss of each ligand from a metal, and what the potential found likeliest of the rest. Retro-ene steps, those that break two bonds of a ring, and most within one alkyl group weren't searched.", "structures": "The lowest few forms of each low spin, and the saddles, were relaxed in PBE0-D3(BJ), which also gave the harmonic vibrations. That used x2c-TZVPPall on C and H, and the energies' basis on other atoms.", "energies": "Single points on those structures, each with a search for lower electronic states, in x2c-TZVPPall (quadruple zeta from K on) with added diffuse functions, and with no counterpoise correction. Open shells are unrestricted, and so is a singlet where that lowers it. Each species has the spin that is lowest in ωB97M-V, which is the main method, and a saddle has the molecule's. ωB97M(2) is a double hybrid, which can fail badly for a partly filled d shell.", "plane_waves": "Four functionals that are used on metals' surfaces are shown for comparison, and enter no rate. They are PAW single points on the same structures and spins, with 10 Å or more between periodic images, and cutoffs centred on 510 or 570 eV. RPBE has no dispersion, and optB88-vdW is close kin to rev-vdW-DF2, so their agreement shows little.", "thermal_terms": "An ideal gas of rigid rotors with unscaled harmonic vibrations, in one conformer. The entropy of modes under about 100 cm⁻¹ is damped by Grimme's formula. All the methods share these terms, and the spin–orbit shift.", "charges_and_bond_orders": "Intrinsic charges come from the DFT code's own form of intrinsic atomic orbitals, and bond orders are Wiberg–Mayer indices in similar orbitals.", "rates": "A channel with a saddle has transition-state theory's rate, with no tunnelling. One without is a rough ceiling, as no path was calculated: the equilibrium constant, times the rate at which its products would rejoin at every collision of hard spheres 5 Å across. That ceiling and kT/h cap every channel. A barrier to rejoining, a change of spin or the need to line up can make the real rate lower by powers of ten. Each is then slowed to 100 Pa of N2 by Lindemann and Hinshelwood's formula, with strong collisions and harmonic states. They're forward rates alone, and an error of 10 kJ/mol changes one 8-fold at 300 °C. The shared entropies' error can be tenfold too, and isn't in the spread."}, "check_against_measurements": "A check on 9 measured activation energies (of β-hydride elimination from alkyls of B, Al and Ga, and of the decay of SiH4, Si2H6 and GeH4) missed its marks, as only 5 gave a saddle in PBE0. With ωB97M-V added for such saddles, 9 of the same cases give one, and ωB97M-V is off by a mean of 10 kJ/mol (6.3%), and most on Si2H6, whose saddle lies under its products. Its changes between like molecules are 83% off, and too few are clear for a verdict. On 36 measured main-group bond enthalpies (nearly all to H, halogens or alkyls, and none of them to Ga or In), ωB97M-V is off by a mean of 10 kJ/mol (3.1%), and passes the marks that were set beforehand. Bonds like this one missed the check: ωB97M-V puts the first bonds of ZnEt2, CdMe2 and HgMe2 15 to 26% over their measured values, and CCSD(T) is high too. Those had too few cases like this molecule's fastest channel to check it. Against 5 measured rates of silanes' and aluminium alkyls' eliminations at high pressure, the rates were off by a mean factor of 18.1 in ωB97M-V, 19.8 in PBE0-D3(BJ) and 86.0 in r²SCAN-D4. As free-energy barriers, in ωB97M-V, 8 differences between them of over 0.2 eV (0.68 on average) were 29% off, and 100% had the right sign. So ωB97M-V missed our pass mark (tenfold, with differences under 50% off and 85% right in sign). No transition metal's rate was checked, nor the slowing at low pressure.", "searched": {"starts_of_the_molecule": 36, "channels_ranked_by_the_learned_potential": 22, "saddles_sought": 6, "saddles_that_it_found": 5}, "channels": [{"reaction": "Zn(C2H5)(dmap) → ZnH(C2H5) + CH3N(CH3)CH2C(CH3)O", "how": "H moves from C to Zn through a ring of 4 atoms, and the bond between that Zn and O breaks", "products_less_the_molecule": {"enthalpy_at_298_K_kJ_per_mol": {"ωB97M-V": 145.1, "PBE0-D3(BJ)": 150.9, "r²SCAN-D4": 151.9, "ωB97M(2)": 155.5}, "agreement": "They agree on its sign, and span 10 kJ/mol, or 7% of ωB97M-V's.", "the_same_in_plane_waves": {"rev-vdW-DF2": 133.1, "r²SCAN+rVV10": 155.1, "optB88-vdW": 135.3, "RPBE": 82.7}, "PBE0-D3(BJ)_entropy_at_298_K_and_1_bar_J_per_mol_K": 196}, "saddle": {"notes": "It's the lowest of 24 tries with the learned potential, refined in PBE0-D3(BJ). Only the potential's own saddle, which lies close by, was followed downhill to both sides. In ωB97M-V's enthalpy it lies below the separate products.", "over_the_molecule": {"enthalpy_at_298_K_kJ_per_mol": {"ωB97M-V": 142.9, "PBE0-D3(BJ)": 139.8, "r²SCAN-D4": 129.2, "ωB97M(2)": 146.6}, "agreement": "They agree on its sign, and span 17 kJ/mol, or 12% of ωB97M-V's.", "the_same_in_plane_waves": {"rev-vdW-DF2": 126.6, "r²SCAN+rVV10": 129.0, "optB88-vdW": 127.5, "RPBE": 125.5}, "PBE0-D3(BJ)_entropy_at_298_K_and_1_bar_J_per_mol_K": 0}, "in_PBE0-D3(BJ)": {"imaginary_wavenumber_cm⁻¹": 490, "breaking": [{"bond": "C–H", "length_Å": 1.725, "PBE0_order": 0.34}, {"bond": "Zn–O", "length_Å": 2.249, "PBE0_order": 0.07}], "forming": [{"bond": "Zn–H", "length_Å": 1.666, "PBE0_order": 0.23}], "atoms_Å": "Zn 0.000 0.000 0.000; C -0.840 -1.011 1.443; H -0.541 -2.057 1.330; H -0.421 -0.679 2.397; C -2.362 -0.901 1.470; H -2.805 -1.482 2.286; H -2.695 0.133 1.605; H -2.811 -1.263 0.542; C 2.088 0.279 -2.926; H 2.694 1.157 -2.703; H 2.628 -0.625 -2.653; H 1.895 0.245 -4.003; C 0.763 0.309 -2.221; H 1.383 0.662 -0.651; O 0.071 -0.735 -2.124; C 0.012 1.640 -2.225; H -0.420 1.802 -3.224; H 0.701 2.456 -2.014; N -1.029 1.590 -1.198; C -2.305 1.120 -1.731; H -2.153 0.163 -2.226; H -3.011 0.988 -0.912; H -2.725 1.840 -2.447; C -1.191 2.861 -0.511; H -0.243 3.163 -0.066; H -1.927 2.747 0.286; H -1.534 3.654 -1.189"}}, "forward_rate_at_300_°C": {"log10_per_s_in_100_Pa_of_N2": {"ωB97M-V": 0.1, "PBE0-D3(BJ)": 0.4, "r²SCAN-D4": 1.3, "ωB97M(2)": -0.2}, "in_ωB97M-V": {"at_high_pressure": {"log10_per_s": 0.1, "Arrhenius_energy_kJ_per_mol": 149, "log10_of_the_prefactor_per_s": 13.6}, "log10_of_the_share_of_10_Pa_of_this_reactant_that_this_step_alone_would_split_at_equilibrium": 0.0}}}, {"reaction": "Zn(C2H5)(dmap) → Zn(C2H5)(CH3) + CH3N(CH3)CH2CHO", "how": "C moves from C to Zn through a ring of 5 atoms, and the bond between that Zn and N breaks", "products_less_the_molecule": {"enthalpy_at_298_K_kJ_per_mol": {"ωB97M-V": 153.0, "PBE0-D3(BJ)": 157.8, "r²SCAN-D4": 158.7, "ωB97M(2)": 159.8}, "agreement": "They agree on its sign, and span 7 kJ/mol, or 4% of ωB97M-V's.", "the_same_in_plane_waves": {"rev-vdW-DF2": 141.9, "r²SCAN+rVV10": 162.3, "optB88-vdW": 143.5, "RPBE": 78.2}, "PBE0-D3(BJ)_entropy_at_298_K_and_1_bar_J_per_mol_K": 216}, "saddle": {"notes": "It's the lowest of 24 tries with the learned potential, refined in PBE0-D3(BJ). Only the potential's own saddle, which lies close by, was followed downhill to both sides.", "over_the_molecule": {"enthalpy_at_298_K_kJ_per_mol": {"ωB97M-V": 197.1, "PBE0-D3(BJ)": 195.6, "r²SCAN-D4": 182.6, "ωB97M(2)": 201.2}, "agreement": "They agree on its sign, and span 19 kJ/mol, or 9% of ωB97M-V's.", "the_same_in_plane_waves": {"rev-vdW-DF2": 182.8, "r²SCAN+rVV10": 182.2, "optB88-vdW": 181.2, "RPBE": 179.9}, "PBE0-D3(BJ)_entropy_at_298_K_and_1_bar_J_per_mol_K": 5}, "in_PBE0-D3(BJ)": {"imaginary_wavenumber_cm⁻¹": 336, "breaking": [{"bond": "C–C", "length_Å": 2.189, "PBE0_order": 0.43}, {"bond": "Zn–N", "length_Å": 2.217, "PBE0_order": 0.12}], "forming": [{"bond": "Zn–C", "length_Å": 2.171, "PBE0_order": 0.19}], "atoms_Å": "Zn 0.000 0.000 0.000; C -0.644 -1.154 1.441; H -0.327 -2.181 1.242; H -0.142 -0.859 2.367; C -2.158 -1.105 1.629; H -2.500 -1.754 2.443; H -2.508 -0.096 1.865; H -2.693 -1.422 0.728; C 0.758 -0.457 -1.982; H 0.849 0.022 -2.956; H 1.660 -1.043 -1.800; H -0.086 -1.155 -2.074; C 1.285 1.508 -1.175; H 2.105 1.517 -1.907; O 1.547 1.465 0.059; C 0.019 2.235 -1.600; H -0.224 2.013 -2.637; H 0.191 3.316 -1.514; N -1.069 1.804 -0.717; C -2.311 1.558 -1.434; H -2.143 0.821 -2.219; H -3.053 1.160 -0.741; H -2.712 2.475 -1.887; C -1.278 2.728 0.393; H -0.336 2.874 0.918; H -2.006 2.301 1.085; H -1.654 3.698 0.042"}}, "forward_rate_at_300_°C": {"log10_per_s_in_100_Pa_of_N2": {"ωB97M-V": -4.6, "PBE0-D3(BJ)": -4.5, "r²SCAN-D4": -3.3, "ωB97M(2)": -5.0}, "in_ωB97M-V": {"at_high_pressure": {"log10_per_s": -4.6, "Arrhenius_energy_kJ_per_mol": 202, "log10_of_the_prefactor_per_s": 13.8}, "log10_of_the_share_of_10_Pa_of_this_reactant_that_this_step_alone_would_split_at_equilibrium": 0.0}}}, {"reaction": "Zn(C2H5)(dmap) → Zn(dmap) + C2H5", "how": "a ligand leaves the metal", "products_less_the_molecule": {"enthalpy_at_298_K_kJ_per_mol": {"ωB97M-V": 290.5, "PBE0-D3(BJ)": 275.6, "r²SCAN-D4": 263.1, "ωB97M(2)": 291.5}, "agreement": "They agree on its sign, and span 28 kJ/mol, or 10% of ωB97M-V's.", "the_same_in_plane_waves": {"rev-vdW-DF2": 272.7, "r²SCAN+rVV10": 264.0, "optB88-vdW": 270.8, "RPBE": 241.4}, "PBE0-D3(BJ)_entropy_at_298_K_and_1_bar_J_per_mol_K": 191}, "ceiling_on_the_forward_rate_at_300_°C": {"log10_per_s_in_100_Pa_of_N2": {"ωB97M-V": -6.5, "PBE0-D3(BJ)": -5.1, "r²SCAN-D4": -4.0, "ωB97M(2)": -6.6}, "in_ωB97M-V": {"at_high_pressure": {"log10_per_s": -6.5, "Arrhenius_energy_kJ_per_mol": 291, "log10_of_the_prefactor_per_s": 20.0}, "log10_of_the_share_of_10_Pa_of_this_reactant_that_this_step_alone_would_split_at_equilibrium": -6.2}}}, {"reaction": "Zn(C2H5)(dmap) → Zn(C2H5) + dmap", "how": "a ligand leaves the metal", "products_less_the_molecule": {"enthalpy_at_298_K_kJ_per_mol": {"ωB97M-V": 407.6, "PBE0-D3(BJ)": 378.2, "r²SCAN-D4": 368.1, "ωB97M(2)": 422.4}, "agreement": "They agree on its sign, and span 54 kJ/mol, or 13% of ωB97M-V's.", "the_same_in_plane_waves": {"rev-vdW-DF2": 340.8, "r²SCAN+rVV10": 371.2, "optB88-vdW": 341.1, "RPBE": 292.7}, "PBE0-D3(BJ)_entropy_at_298_K_and_1_bar_J_per_mol_K": 203}, "ceiling_on_the_forward_rate_at_300_°C": {"log10_per_s_in_100_Pa_of_N2": {"ωB97M-V": -16.6, "PBE0-D3(BJ)": -13.9, "r²SCAN-D4": -13.0, "ωB97M(2)": -17.9}, "in_ωB97M-V": {"at_high_pressure": {"log10_per_s": -16.6, "Arrhenius_energy_kJ_per_mol": 409, "log10_of_the_prefactor_per_s": 20.7}, "log10_of_the_share_of_10_Pa_of_this_reactant_that_this_step_alone_would_split_at_equilibrium": -11.1}}}], "these_channels_together": {"conditions": "10 Pa of the vapour in 100 Pa of N2. In ωB97M-V at 300 °C the fastest is Zn(C2H5)(dmap) → ZnH(C2H5) + CH3N(CH3)CH2C(CH3)O, which has the rate of its saddle. It's for single molecules, with no oligomer counted.", "fastest_of_them_at_300_°C": "the same in every method", "log10_of_the_forward_rate_per_s": {"100 °C": {"ωB97M-V": -7.1, "PBE0-D3(BJ)": -6.7, "r²SCAN-D4": -5.2, "ωB97M(2)": -7.6}, "200 °C": {"ωB97M-V": -2.8, "PBE0-D3(BJ)": -2.4, "r²SCAN-D4": -1.2, "ωB97M(2)": -3.2}, "300 °C": {"ωB97M-V": 0.1, "PBE0-D3(BJ)": 0.4, "r²SCAN-D4": 1.3, "ωB97M(2)": -0.2}, "400 °C": {"ωB97M-V": 2.1, "PBE0-D3(BJ)": 2.4, "r²SCAN-D4": 3.2, "ωB97M(2)": 1.8}}, "spread_across_methods_in_powers_of_ten": {"100 °C": 2.4, "200 °C": 1.9, "300 °C": 1.6, "400 °C": 1.3}, "°C_at_which_the_forward_rate_reaches_0.01_per_s": {"ωB97M-V": 225, "PBE0-D3(BJ)": 215, "r²SCAN-D4": 175, "ωB97M(2)": 235}, "°C_at_which_Zn(C2H5)(dmap) → ZnH(C2H5) + CH3N(CH3)CH2C(CH3)O_alone_would_split_1%_of_10_Pa_of_its_reactant_at_equilibrium": {"ωB97M-V": 140, "PBE0-D3(BJ)": 155, "r²SCAN-D4": 160, "ωB97M(2)": 170}}, "species": [{"species": "Zn(C2H5)(dmap)", "spin_in_ωB97M-V": "singlet", "in_PBE0-D3(BJ)": {"ligands": [{"ligand": "C2H5", "count": 1, "distances_Å": {"Zn–C": [1.941]}, "summed_bond_order": 0.63, "intrinsic_charge_e": -0.55}, {"ligand": "dmap", "count": 1, "distances_Å": {"Zn–N": [2.262], "Zn–O": [1.828]}, "summed_bond_order": 0.45, "intrinsic_charge_e": -0.75}], "centre's_charge_e": {"intrinsic": 1.29, "Bader": 1.0}, "dipole_moment_D": 3.77, "highest_filled_level_eV": -6.62, "orbital_gap_eV": 6.25, "zero_point_energy_kJ_per_mol": 622.0, "entropy_at_298_K_J_per_mol_K": 481, "atoms_Å": "Zn 0.000 0.000 0.000; C -1.086 -0.868 1.354; H -1.118 -1.940 1.134; H -0.549 -0.786 2.304; C -2.505 -0.329 1.513; H -3.052 -0.837 2.314; H -2.513 0.737 1.754; H -3.093 -0.455 0.600; C 2.369 1.152 -3.051; H 2.403 2.024 -3.710; H 3.386 0.912 -2.741; H 1.976 0.300 -3.612; C 1.510 1.407 -1.826; H 1.938 2.281 -1.302; O 1.506 0.301 -0.992; C 0.088 1.766 -2.259; H -0.261 0.988 -2.945; H 0.062 2.727 -2.793; N -0.829 1.783 -1.118; C -2.215 1.719 -1.551; H -2.379 0.811 -2.132; H -2.872 1.697 -0.681; H -2.486 2.583 -2.173; C -0.616 2.951 -0.274; H 0.413 2.973 0.083; H -1.282 2.905 0.588; H -0.813 3.883 -0.821"}}, {"species": "Zn(dmap)", "spin_in_ωB97M-V": "doublet", "in_PBE0-D3(BJ)": {"ligands": [{"ligand": "dmap", "count": 1, "distances_Å": {"Zn–N": [2.237], "Zn–O": [1.866]}, "summed_bond_order": 0.51, "intrinsic_charge_e": -0.79}], "centre's_charge_e": {"intrinsic": 0.79, "Bader": 0.59}, "atoms_Å": "Zn 0.000 0.000 0.000; C 1.638 0.902 -3.579; H 1.789 1.838 -4.125; H 2.539 0.297 -3.672; H 0.813 0.352 -4.038; C 1.343 1.150 -2.110; H 2.195 1.722 -1.697; O 1.193 -0.050 -1.434; C 0.088 2.020 -1.986; H -0.712 1.539 -2.556; H 0.257 3.021 -2.411; N -0.369 2.124 -0.599; C -1.745 2.585 -0.515; H -2.394 1.912 -1.076; H -2.068 2.591 0.526; H -1.856 3.599 -0.923; C 0.505 2.976 0.196; H 1.526 2.596 0.170; H 0.165 2.985 1.232; H 0.506 4.007 -0.185"}}, {"species": "C2H5", "spin_in_ωB97M-V": "doublet", "in_PBE0-D3(BJ)": {"bond_lengths_Å": {"C–H": [1.08, 1.09, 1.1], "C–C": [1.48]}, "atoms_Å": "C 0.000 0.000 0.000; H -0.534 0.409 0.847; H -0.582 -0.301 -0.861; C 1.445 -0.302 0.085; H 1.968 0.394 0.744; H 1.925 -0.270 -0.895; H 1.629 -1.309 0.488"}}, {"species": "Zn(C2H5)", "spin_in_ωB97M-V": "doublet", "in_PBE0-D3(BJ)": {"ligands": [{"ligand": "C2H5", "count": 1, "distances_Å": {"Zn–C": [2.042]}, "summed_bond_order": 0.61, "intrinsic_charge_e": -0.51}], "centre's_charge_e": {"intrinsic": 0.52, "Bader": 0.28}, "atoms_Å": "Zn 0.000 0.000 0.000; C -0.171 -2.029 -0.160; H -1.070 -2.187 -0.761; H -0.374 -2.373 0.857; C 1.054 -2.689 -0.763; H 1.260 -2.327 -1.773; H 0.928 -3.775 -0.834; H 1.951 -2.511 -0.166"}}, {"species": "dmap", "spin_in_ωB97M-V": "doublet", "in_PBE0-D3(BJ)": {"bond_lengths_Å": {"C–H": [1.09, 1.1, 1.11], "C–C": [1.53, 1.64], "C–O": [1.32], "C–N": [1.4, 1.44]}, "atoms_Å": "C 0.000 0.000 0.000; H -0.918 -0.190 -0.556; H -0.071 -0.515 0.960; H 0.838 -0.411 -0.568; C 0.158 1.503 0.215; H 0.335 2.015 -0.752; O -0.798 2.058 0.932; C 1.579 1.681 1.003; H 1.490 1.083 1.910; H 2.307 1.230 0.324; N 1.940 2.998 1.321; C 1.183 3.570 2.401; H 1.536 4.580 2.611; H 0.110 3.595 2.144; H 1.299 2.962 3.299; C 2.140 3.880 0.199; H 1.192 4.170 -0.277; H 2.645 4.788 0.532; H 2.767 3.392 -0.548"}}, {"species": "ZnH(C2H5)", "spin_in_ωB97M-V": "singlet", "in_PBE0-D3(BJ)": {"ligands": [{"ligand": "C2H5", "count": 1, "distances_Å": {"Zn–C": [1.939]}, "summed_bond_order": 0.51, "intrinsic_charge_e": -0.57}, {"ligand": "H", "count": 1, "distances_Å": {"Zn–H": [1.529]}, "summed_bond_order": 0.54, "intrinsic_charge_e": -0.52}], "centre's_charge_e": {"intrinsic": 1.08, "Bader": 0.76}, "atoms_Å": "Zn 0.000 0.000 0.000; C 1.348 1.394 -0.020; H 0.836 2.359 0.055; H 1.821 1.392 -1.008; C 2.416 1.286 1.069; H 1.984 1.324 2.072; H 2.978 0.352 1.000; H 3.145 2.101 1.006; H -1.062 -1.100 0.017"}}, {"species": "CH3N(CH3)CH2C(CH3)O", "spin_in_ωB97M-V": "singlet", "in_PBE0-D3(BJ)": {"bond_lengths_Å": {"C–H": [1.09, 1.1], "C–C": [1.5, 1.52], "C–O": [1.21], "C–N": [1.44, 1.45]}, "atoms_Å": "C 0.000 0.000 0.000; H 0.168 -0.754 0.771; H -0.017 0.995 0.439; H -0.969 -0.239 -0.445; C 1.076 -0.076 -1.044; O 1.817 0.845 -1.279; C 1.160 -1.358 -1.855; H 2.129 -1.361 -2.379; H 0.379 -1.277 -2.620; N 0.920 -2.551 -1.080; C 0.623 -3.688 -1.920; H 0.402 -4.557 -1.297; H 1.458 -3.955 -2.590; H -0.254 -3.479 -2.534; C 2.031 -2.830 -0.197; H 1.795 -3.689 0.434; H 2.225 -1.975 0.453; H 2.961 -3.050 -0.748"}}, {"species": "Zn(C2H5)(CH3)", "spin_in_ωB97M-V": "singlet", "in_PBE0-D3(BJ)": {"ligands": [{"ligand": "C2H5", "count": 1, "distances_Å": {"Zn–C": [1.939]}, "summed_bond_order": 0.55, "intrinsic_charge_e": -0.57}, {"ligand": "CH3", "count": 1, "distances_Å": {"Zn–C": [1.929]}, "summed_bond_order": 0.55, "intrinsic_charge_e": -0.59}], "centre's_charge_e": {"intrinsic": 1.16, "Bader": 0.81}, "atoms_Å": "Zn 0.000 0.000 0.000; C -1.781 0.298 -0.706; H -2.364 -0.618 -0.559; H -2.268 1.055 -0.082; C -1.838 0.719 -2.175; H -2.866 0.873 -2.517; H -1.301 1.654 -2.352; H -1.393 -0.031 -2.833; C 1.773 -0.286 0.703; H 2.300 0.662 0.836; H 1.737 -0.785 1.675; H 2.371 -0.908 0.033"}}, {"species": "CH3N(CH3)CH2CHO", "spin_in_ωB97M-V": "singlet", "in_PBE0-D3(BJ)": {"bond_lengths_Å": {"C–H": [1.09, 1.1, 1.11], "C–N": [1.44, 1.45], "C–C": [1.51], "C–O": [1.2]}, "atoms_Å": "C 0.000 0.000 0.000; H -0.570 0.509 -0.779; H 0.089 0.676 0.852; H -0.573 -0.885 0.326; N 1.316 -0.335 -0.492; C 2.127 -0.944 0.539; H 3.131 -1.146 0.161; H 1.703 -1.896 0.901; H 2.218 -0.264 1.387; C 1.262 -1.161 -1.670; H 0.941 -2.199 -1.480; H 0.542 -0.728 -2.375; C 2.583 -1.182 -2.395; H 3.188 -0.260 -2.260; O 2.961 -2.086 -3.087"}}], "relaxed_again_in_plane_waves": {"method": "From the same search, relaxed in rev-vdW-DF2 with the spin held, and with vibrations by finite differences. Its entropy is harmonic, at 1 bar, with softer modes raised to 50 cm⁻¹.", "species": [{"species": "Zn(C2H5)(dmap)", "in_rev-vdW-DF2": {"spin": "singlet", "entropy_at_298_K_J_per_mol_K": 492, "wavenumbers_cm⁻¹_(imaginary_as_negative)": "28 53 84 108 123 140 154 223 230 236 242 253 258 279 367 396 420 478 506 536 616 622 823 844 900 916 932 944 997 1006 1022 1065 1079 1084 1119 1156 1174 1181 1222 1242 1257 1293 1313 1340 1350 1361 1392 1411 1413 1426 1431 1434 1444 1448 1449 1451 1457 1462 2786 2863 2875 2880 2917 2932 2935 2958 2962 2968 2989 2992 2992 3001 3027 3033 3034"}}]}, "run_times": ["search over shapes, conformers and spins, with the learned potential OrbMol-v2 (27 atoms): 153 s on 16 vCPUs (AMD EPYC).", "rev-vdW-DF2 relaxations and vibrations in plane waves, in the DFT code (27 atoms): 2,472 s on 16 vCPUs (AMD EPYC).", "single points in four functionals in plane waves, in the DFT code, 4 runs (27 atoms): 101 to 182 s each on 16 vCPUs (AMD EPYC, Intel Xeon).", "PBE0-D3(BJ) relaxations and vibrations, in the DFT code (27 atoms): 480 s on 16 vCPUs (Intel Xeon).", "single points in four functionals, with PBE0's charges and bond orders, in the DFT code, 3 runs (27 atoms): 109 to 163 s each on 16 vCPUs (AMD EPYC, Intel Xeon).", "survey of the ways to fall apart, with the learned potential OrbMol-v2 (27 atoms): 85 s on 16 vCPUs (AMD EPYC).", "CCSD(T), not tried on CPUs once it had given no value on a GPU, 4 runs: 2 to 3 s each on 4 vCPUs (Intel Xeon).", "search over shapes, conformers and spins, with the learned potential OrbMol-v2, 8 runs (7 to 20 atoms): 16 to 74 s each on 4 vCPUs (AMD EPYC, Intel Xeon).", "PBE0-D3(BJ) relaxations and vibrations, in the DFT code, 3 runs (18 to 20 atoms): 90 to 209 s each on 8 vCPUs (AMD EPYC).", "single points in four functionals, with PBE0's charges and bond orders, in the DFT code, 3 runs (18 to 20 atoms): 47 to 115 s each on 8 vCPUs (AMD EPYC).", "single points in four functionals in plane waves, in the DFT code, 8 runs (7 to 20 atoms): 59 to 218 s each on 8 vCPUs (AMD EPYC).", "PBE0-D3(BJ) relaxations and vibrations, in the DFT code, 5 runs (7 to 15 atoms): 20 to 124 s each on 4 vCPUs (AMD EPYC).", "single points in four functionals, with PBE0's charges and bond orders, in the DFT code, 5 runs (7 to 15 atoms): 10 to 92 s each on 4 vCPUs (AMD EPYC).", "CCSD(T) in a triple-zeta basis, and MP2 in a quadruple-zeta one, in the DFT code (7 atoms): 9 s on 4 vCPUs (AMD EPYC).", "CCSD(T) in a triple-zeta basis, and MP2 in a quadruple-zeta one, in the DFT code, 2 runs (8 to 9 atoms): 28 to 75 s each on 8 vCPUs (AMD EPYC).", "CCSD(T) in a triple-zeta basis, and MP2 in a quadruple-zeta one, in the DFT code, in which at least one calculation stopped for want of memory (19 atoms): 86 s on 16 vCPUs (AMD EPYC).", "CCSD(T) in a triple-zeta basis, and MP2 in a quadruple-zeta one, in the DFT code (19 atoms): 698 s on 32 vCPUs (AMD EPYC).", "search for a saddle point, with the learned potential OrbMol-v2, 6 runs (27 atoms): 187 to 490 s each on 16 vCPUs (AMD EPYC, Intel Xeon).", "CCSD(T) in a triple-zeta basis, and MP2 in a quadruple-zeta one, in the DFT code, 3 runs (12 to 18 atoms): 42 to 115 s each on 16 vCPUs (AMD EPYC).", "PBE0-D3(BJ) saddle search and vibrations, in the DFT code, 2 runs (27 atoms): 135 to 498 s each on 16 vCPUs (Intel Xeon)."]}